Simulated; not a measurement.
{"formula": "ScTaFe2", "space_group": "Fm-3m", "property": "Bader charges", "method": {"name": "r²SCAN, with Bader's analysis of the density", "program": "our DFT code", "known_error": "In our tests on over 100 crystals, our DFT code's and VASP's mean charges of an element differed by 0.01 e in the median, and by about 0.3 e at most, in perchlorates, where our DFT code's match a calculation with all the electrons."}, "notes": ["A Bader charge is not an oxidation state: in a salt it's usually smaller, and in an alloy it also counts how the atoms share the space.", "Our own script averages the atoms' charges, and gives any maximum of the density on a bond between two like atoms of a non-metal or metalloid to those atoms.", "Electrons between the atoms, as in an electride, count as an atom's unless the density has a maximum there.", "The values leave out spin–orbit coupling.", "The remaining notes are on the crystal's structure and ground state.", "r²SCAN puts the magnetic metals Cr, Fe and Co too low in energy beside many of their compounds, so one that has been made can seem unstable, most of all where that element is among its competing phases.", "r²SCAN can give a metal moments that are too large, or that the real one lacks, and can choose the wrong order."], "caution": "The crystal's structure or ground state is in some doubt; see the notes after the results.", "structure": {"cell": {"a": 6.134}, "sites": [["Sc", "4a", 0, 0, 0], ["Ta", "4b", 0.5, 0.5, 0.5], ["Fe", "8c", 0.25, 0.25, 0.25]], "relaxed_in": "r²SCAN", "starting_structure": "a calculated one from the Materials Project"}, "values": {"mean_charges_e": {"Sc": 1.45, "Ta": 0.6, "Fe": -1.02}, "mean_basin_volumes_Å3": {"Sc": 9.6, "Ta": 16.3, "Fe": 15.9}}, "ground_state": {"method": "r²SCAN", "program": "our DFT code", "energy_above_hull_meV_per_atom": 133, "magnetic_order": "antiferromagnetic"}, "notes_on_the_results": {"notes": ["The remaining notes are on the crystal's structure and ground state.", "Another structure of this formula, one from Alexandria in space group P4/mmm, lies 30 meV per atom below the crystal.", "In its magnetic order, a distortion strains the crystal by up to 0.6%, which is averaged out in the structure that is given."]}, "run_times": {"this_property": ["Our DFT code, r²SCAN single point with Bader charges, 2 runs (8 atoms, 768 k-points, spin-polarised): 98 s to 2.2 min each on 4 vCPUs (AMD EPYC)."]}}